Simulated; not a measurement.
{"formula": "MgIn2VO6", "space_group": "P1", "property": "orbital make-up of the electronic states", "method": {"name": "r²SCAN+U (U = 1 eV on V), with Löwdin's projections of the states", "program": "our DFT code", "known_error": "In our tests on eleven compounds of Cr to Ni, VASP's U, which acts on other orbitals than our DFT code's, gave the d states 1 to 9 points more of the valence edge, in one made the lowest empty state another band's, and moved the d states' centre up by up to 0.4 eV and the anion's p down by up to 0.6 in the five where those were compared, while another choice of orbitals often changes a share by 10 to 60% of itself."}, "notes": ["Our DFT code projects the states on free atoms' orbitals, made orthogonal by Löwdin's method, and our own script averages over energy, so counts and shares are approximate.", "A shell's centre is the mean energy of the middle 80% of its filled states, over all its element's atoms, and its marks are the means around their 10% and 90% points. Its count includes its share of the bonds, so a formally empty shell has one too.", "What a shell has below the lowest energy that is counted, as in the 2s bands of N, O and F, is left out, so its count can be short.", "Energies are from the valence-band top, and states are counted down to −12 eV, or −17 for In 5s. A shell may have gaps between its marks, so its centre is a mean and needn't be a level. Weight in a distant band can pull a mark far out, and the centre too.", "The U lowers the filled states of the shell that it acts on and raises the empty ones, so these figures depend on its size.", "The shares of the highest filled and the lowest empty state are means over any states that are degenerate with them. Those within 0.3 eV can differ, since a flatter band nearby can outweigh that state.", "The rest of the states lies in shells that aren't named, such as most elements' outer s, or in no orbital, as between the atoms. Most metals' empty p shells aren't projected on, so their neighbours' counts and shares take in part of that weight.", "These states are calculated without spin–orbit coupling, which would split In 5p.", "The remaining notes are on the crystal's structure and ground state.", "r²SCAN+U can choose the wrong magnetic order, or give one to a crystal that really has none.", "A U can give moments to a compound with one d electron that really has none, as it does the metal SrVO₃, and VO₂, whose ions really pair."], "caution": "The crystal's structure or ground state is in some doubt; see the notes after the results.", "structure": {"cell": {"a": 5.227, "b": 5.296, "c": 5.541, "alpha": 61.62, "beta": 89.63, "gamma": 60.68}, "sites": [["Mg", "1a", 0, 0, 0], ["In", "1a", 0.2897, 0.4306, 0.8494], ["In", "1a", 0.78, 0.4452, 0.3431], ["V", "1a", 0.4955, 0.0069, 0.4854], ["O", "1a", 0.1293, 0.5046, 0.1973], ["O", "1a", 0.2446, 0.9206, 0.6848], ["O", "1a", 0.3777, 0.9257, 0.1981], ["O", "1a", 0.6217, 0.1654, 0.6892], ["O", "1a", 0.7024, 0.1791, 0.2002], ["O", "1a", 0.8607, 0.5446, 0.6773]], "relaxed_in": "r²SCAN+U (U = 1 eV on V)", "starting_structure": "a calculated one from the Alexandria database"}, "values": {"filled_shells": {"In 5s": {"electrons_per_atom": 0.5, "centre_eV": -5.98, "lower_mark_eV": -6.9, "upper_mark_eV": -3.2}, "In 5p": {"electrons_per_atom": 0.7, "centre_eV": -4.4, "lower_mark_eV": -5.8, "upper_mark_eV": -2.5}, "V 3d": {"electrons_per_atom": 2.9, "centre_eV": -3.43, "lower_mark_eV": -5.9, "upper_mark_eV": -0.2}, "O 2p": {"electrons_per_atom": 5.0, "centre_eV": -3.39, "lower_mark_eV": -5.7, "upper_mark_eV": -1.7}}, "shares_within_0.3_eV_of_the_valence_band_top_percent": {"V 3d": 65, "O 2p": 30, "In 5p": 2, "In 5s": 2, "the rest": 2}, "shares_within_0.3_eV_of_the_conduction_band_bottom_percent": {"V 3d": 77, "O 2p": 15, "In 5s": 4, "In 5p": 2, "the rest": 2}, "shares_of_the_highest_filled_state_percent": {"V 3d": 61, "O 2p": 35, "In 5s": 1, "In 5p": 1, "the rest": 2}, "shares_of_the_lowest_empty_state_percent": {"V 3d": 77, "O 2p": 9, "In 5s": 8, "In 5p": 2, "the rest": 4}, "other_spins_edge_below_the_valence_band_top_eV": 1.36, "other_spins_edge_above_the_conduction_band_bottom_eV": 0.75, "top_and_bottom_have_opposite_spins": false}, "ground_state": {"method": "r²SCAN+U", "program": "our DFT code", "energy_above_hull_meV_per_atom": 65, "magnetic_order": "ferromagnetic", "kind_of_order_is_decided_in_this_method": false}, "notes_on_the_results": {"notes": ["The remaining notes are on the crystal's structure and ground state.", "The magnetic order is undecided, since the lowest states are too close to rank with confidence.", "The gap depends on the order: in r²SCAN+U and on the same k-points, another state, with opposed spins and no net moment, has a gap that is 0.15 eV wider.", "The electrons with a U may settle in several states, and this is the lowest that a search found in this cell."]}, "run_times": {"this_property": ["Our DFT code, r²SCAN+U single point with density of states (10 atoms, 252 k-points, 2,184-point k-mesh for the density of states, spin-polarised): 2.3 min on 16 vCPUs (AMD EPYC)."]}}